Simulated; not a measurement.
{"formula": "Mg2Al2S5", "space_group": "P-3m1", "property": "point defect", "of": {"defect": "Si on Al's site"}, "method": {"name": "r²SCAN+rVV10 supercell at one k-point, searched from several starting structures in PBEsol, corrected for its size, and set against HSE06's band edges", "program": "VASP 6.6.1, with our DFT code for the band edges and the permittivity, and pydefect 0.10.1 for the correction"}, "notes": ["Charges from +1 to −1 were calculated, in a supercell of 63 atoms whose images lie 9.7 Å apart. There, at one mean-value k-point, away from Γ, VASP relaxed twelve defect structures with PBEsol, and then, with r²SCAN+rVV10, the best at each charge that the defect held. A relaxation stops, often at its first step in the second functional, once it is predicted to gain under 4 meV more in the first or 8 meV in the second, and that gain is counted. One that runs out of steps may have up to 50 meV left. The size correction (after Kumagai and Oba) uses a static permittivity of 6.6 to 9.6 by axis.", "The remaining notes are on the crystal's structure and ground state.", "The gap in r²SCAN+rVV10 is typically 20 to 30% too narrow, by our tests."], "caution": "Some of these results are doubtful; see the notes after them.", "values": {"host_band_gap_eV": 2.94, "stable_charges": [1, -1], "transition_levels": [{"charges": "+1/-1", "above_valence_band_eV": 1.81, "below_conduction_band_eV": 1.12}], "formation_energy_with_fermi_level_at_valence_band_top_eV": {"+1": -0.23, "0": 1.77, "-1": 3.39}, "formation_energy_with_fermi_level_in_mid_gap_eV": 1.24, "growth_for_these_energies": {"favours_the_defect": "most", "chemical_potentials_from_elements_at_0_K_eV": {"Si": 0.0, "Al": -1.31}, "in_equilibrium_with": ["the phases into which the crystal would decompose, in its place", "elemental Si", "solid MgS from the Materials Project", "solid MgAl₂S₄ from the Materials Project", "solid Mg₂SiS₄ from the Materials Project"]}, "capture_of_a_carrier": {"charge_before": -1, "captures": "hole", "zero_phonon_line_eV": 1.62, "relaxation_energy_eV": 0.99, "mean_phonon_energy_meV": 37, "huang_rhys_factor": 27.0, "classical_barrier_to_nonradiative_capture_eV": 0.1, "emission_peak_if_radiative_eV": 0.63, "emission_width_at_300_K_eV": 0.58}}, "structure": {"cell": {"a": 3.683, "c": 15.205}, "sites": [["Mg", "2d", "1/3", "2/3", 0.0992], ["Al", "2d", "1/3", "2/3", 0.6692], ["S", "1a", 0, 0, 0], ["S", "2d", "1/3", "2/3", 0.3934], ["S", "2d", "1/3", "2/3", 0.811]], "relaxed_in": "r²SCAN+rVV10", "starting_structure": "a calculated one, made by putting other elements into a structure from the Materials Project or the Crystallography Open Database and relaxing it with the learned potential PET-OMat"}, "ground_state": {"method": "r²SCAN+rVV10", "program": "our DFT code", "energy_above_hull_meV_per_atom": 29, "magnetic_order": "none"}, "notes_on_the_results": {"notes": ["Aligned by the mean electrostatic potential, HSE06's valence-band top lies 0.41 eV below r²SCAN+rVV10's, and its conduction-band bottom 0.09 eV above r²SCAN+rVV10's, whose gap is 2.44 eV with the supercell's settings. Unless it is said below, a deep level stays put while those edges move, so its depth changes by that edge's shift.", "The level (+1/−1) takes more than one electron at once (negative U), and there the charge 0 lies 0.19 eV higher.", "At a charge of +1, it has 4 S at 2.03 to 2.22 Å, where Al had 4 S at 2.16 to 2.33 Å. At a charge of −1, it has 3 S at 2.08 to 2.36 Å, where Al had 4 S at 2.16 to 2.33 Å (of which 1 S is now 3.75 Å away), and lies 1.3 Å off the site.", "These energies put the crystal 29 meV per atom above its competing phases of other formulas, which is within the functional's error, so it is taken as level with them, which narrows the chemical potentials' range or fixes them.", "At a charge of −1 the defect can capture a hole from the valence-band top, which frees 1.62 eV. The atoms then move, by 7.2 amu^½ Å in mass-weighted distance, and give 0.99 eV to phonons, so the emission peaks at 0.63 eV. Of that relaxation, 0.19 eV is the correction for the cell's size, mostly for the ions' polarisation beyond it. The motion and its forces are only those within the cell. By the forces that set off that motion, the phonons' mean energy is 37 meV, and so the Huang–Rhys factor is 27. That makes the band 0.45 eV wide at half its height in the cold, and 0.58 eV at 300 K. The two states' parabolas cross 0.10 eV up, which is the classical barrier to capture without light. Any error in HSE06's gap passes into these energies. This capture is at the level (0/−1), 1.62 eV above the valence-band top and 1.32 eV below the conduction-band bottom. That isn't among the levels above, since the state at a charge of 0 misses being stable by 0.19 eV where it comes nearest. In that state, with one unpaired electron and 61% of the atoms' spin on one Si and one S, it has 4 S at 2.09 to 2.40 Å, where Al had 4 S at 2.16 to 2.33 Å. Stiff modes rule the phonons' mean energy, so the Huang–Rhys factor is a lower bound. In our tests in GaN, this method's emission peaks were 0.15 to 0.9 eV too low.", "With the Fermi level less than 0.23 eV above the valence-band top its energy is below zero, so it would form until it had pushed the Fermi level back.", "Only the nearest neighbours are listed, so longer bonds may be left out. HSE06 often makes so wide a gap too narrow, by a few tenths of an eV or, in the widest, by over 2 eV, so levels may lie further from one edge or both than is given, and one just inside the true gap may be missed. The edges' error also passes into the formation energies of charged states, and of those with a shallow or localised carrier."], "on_the_method": {"known_error": "Twenty donors' levels were 0.15 eV from measured ones on average, but the seven deeper than 0.1 eV were 0.4 off and the worst 1.4; formation energies were 0.5 eV off for Schottky and Frenkel pairs, nearly all in halides, and a like calculation of neutral oxygen vacancies was 0.8 eV off."}}, "run_times": {"this_property": ["Our DFT code, r²SCAN single point, 2 runs (9 atoms): 6 s (300 k-points) and 8 s (72 k-points) on 4 vCPUs (AMD EPYC).", "Our DFT code, r²SCAN single point with band energies, 2 runs (9 atoms, 72 k-points): 7 s (bands at 26 k-points) and 11 s (bands at 74 k-points) on 4 vCPUs (AMD EPYC).", "Our DFT code, HSE06 single point with band energies (9 atoms, 72 k-points, bands at 1 k-point): 22 s on 16 vCPUs (AMD EPYC).", "Our DFT code, r²SCAN single point with band energies (9 atoms, 144 k-points, bands at 4 k-points): 6 s on 4 vCPUs (Intel Xeon 6975P-C).", "Our DFT code, r²SCAN DFPT Γ-point phonons, permittivity and Born charges with their ground state (9 atoms, 144 k-points, further k-points of its own for the field's response): 74 s on 4 vCPUs (Intel Xeon 6975P-C).", "pydefect, finite-size charge corrections, 12 runs: 2 to 3 s each on 4 vCPUs (AMD EPYC), summing to 27 s.", "Its runs, timed or not, include those on the perfect crystal, and any on an element, but not those behind its hull of competing phases."]}}